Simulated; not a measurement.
{"formula": "Mn0.733Sc0.267Ni", "space_group": "Pm-3m", "property": "random alloy", "of": {"alloy": "Mn1-xScxNi", "x": 0.267}, "method": {"name": "r²SCAN on a special quasirandom cell of 60 atoms, at 0 K and without the entropy of mixing", "program": "The DFT code, and icet 4.0 for the arrangement", "known_error": "We have no test on such alloys, and in our tests on eight alloys of two metals, the mixing energy missed the measured or fitted one by 17 meV per atom on average, and by 48 in Cu–Au."}, "notes": ["The cell's spins were started in the ferromagnetic order that was found for MnNi. No other start was tried, so a lower state may exist, and a real alloy's spins may be disordered. The mixing energy is taken from each end member's own lowest state, which for ScNi has no moments.", "In our tests on metals, r²SCAN made strong magnets' moments 14% too large on average, and gave moments to many that have no magnetic order, which can also shift a mixing energy.", "The distances are means over each shared site's 8 nearest atoms."], "values": {"mixing_energy_meV_per_atom": 29.6, "interaction_parameter_eV_per_shared_site": 0.303, "formation_energy_eV_per_atom": -0.309, "net_spin_moment_μB_per_atom": 1.76, "mean_sizes_of_spin_moments_in_atomic_spheres_μB": {"Mn": 3.78, "Sc": 0.12, "Ni": 0.8}, "density_g_per_cm3": 6.97, "volume_Å3_per_atom": 13.23, "volume_above_vegards_law_percent": 0.0, "mean_nearest_neighbour_distances_Å": {"Mn–Ni": 2.57, "Sc–Ni": 2.63}}, "structure": {"cell": {"a": 2.982}, "sites": [[{"Mn": 0.733, "Sc": 0.267}, "1a", 0, 0, 0], ["Ni", "1b", 0.5, 0.5, 0.5]], "relaxed_in": "r²SCAN", "starting_structure": "one between the relaxed MnNi and ScNi, both begun in the structure of MnNi, which is a calculated one from the Materials Project"}, "ground_state": {"method": "r²SCAN", "program": "dft", "energy_above_hull_meV_per_atom": 40}, "notes_on_the_results": {"notes": ["Among measured and predicted phases the hull is of MnNi (Pm-3m) and Sc2MnNi3 (P6_3/mmc), and lies 10 meV per atom below the end members in this structure, from which the mixing energy is taken.", "The mixing energy takes the end members on the cell's own k-points, and would be 29.6 meV per atom with them on their usual meshes. In our tests on small cells of metals, the k-points left errors of up to 4 meV per atom in the mixing energy.", "The structure is the supercell's average, in MnNi's symmetry, and the atoms lie up to 0.15 Å from its sites. A learned potential took the relaxation's first steps, and DFT finished it.", "The formation energy is relative to antiferromagnetic δ-Mn (lower in r²SCAN than its usual form), hcp Sc (ferromagnetic in r²SCAN, unlike the real metal; the moments lower that metal by about 40 meV per Sc atom) and ferromagnetic fcc Ni."]}, "run_times": {"this_property": ["r²SCAN single point, 7 runs (spin-polarised): from 2 s (2 atoms, 500 k-points) to 26 s (8 atoms, 864 k-points, light settings) on 4 vCPUs, summing to 78 s.", "r²SCAN relaxation, 7 runs (spin-polarised): from 8 s (4 atoms, 768 k-points, 2 steps) to 39 s (4 atoms, 4,212 k-points, 5 steps) on 4 vCPUs, summing to 2.3 min.", "r²SCAN single point (2 atoms, 3,456 k-points, spin-polarised, light settings): 7 s on 4 vCPUs (Intel Xeon 6975P-C).", "r²SCAN single point with band energies, 3 runs (2 atoms, 8,788 k-points, spin-polarised): from 8 s (bands at 4 k-points) to 33 s (bands at 288 k-points) on 4 vCPUs, summing to 54 s.", "The learned potential PET-OMat, first guess at the structure, which DFT may not use (2 atoms): 8 s on 4 vCPUs (Intel Xeon).", "r²SCAN single point, 11 runs: from 5 s (2 atoms, 2,662 k-points, light settings) to 37 s (2 atoms, 3,600 k-points) on 4 vCPUs, summing to 2.0 min.", "r²SCAN single point, 2 runs (spin-polarised): 20 s (2 atoms, 3,600 k-points) and 9.5 min (60 atoms, 120 k-points) on 16 vCPUs (AMD EPYC).", "r²SCAN relaxation, 3 runs (2 atoms): from 10 s to 15 s (both of those: 2,916 k-points, spin-polarised, 4 steps) on 4 vCPUs, summing to 37 s.", "r²SCAN relaxation (60 atoms, 60 k-points, spin-polarised, 3 steps): 5.5 min on 16 vCPUs (AMD EPYC).", "r²SCAN single point with band energies (2 atoms, 1,372 k-points, bands at 231 k-points): 6 s on 4 vCPUs (Intel Xeon).", "The learned potential PET-OMat, relaxations of the shaken end members, with the choice of their supercell (60 atoms): 16 s on 4 vCPUs (Intel Xeon).", "icet and the learned potential PET-OMat, search for a special quasirandom structure, and its relaxation to start DFT from (60 atoms): 26 s on 4 vCPUs (Intel Xeon).", "r²SCAN relaxation, unconverged (60 atoms, 60 k-points, spin-polarised, 6 steps): 28 min on 16 vCPUs (Intel Xeon).", "Together these used 12 vCPU-hours.", "Its runs, timed or not, include those on its pure end members."]}}